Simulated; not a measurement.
{"formula": "Bi7O5F11", "space_group": "C2", "property": "vacancy", "of": {"defect": "O vacancy", "site": ["O", "4c", 0.107, 0.7295, 0.9499], "charge": 0}, "method": {"name": "r²SCAN supercell, relaxed in a fixed cell", "program": "dft", "known_error": "In 25 pure metals the vacancy's energy was 0.3 eV from the measured one on average and up to 1.1 eV off, and O's in twelve oxides 0.8 eV and up to 1.9; no alloy or metallic compound was checked, and of magnetic compounds only two oxides, whose O vacancies were 0.3 and 0.9 eV too high."}, "notes": ["It is in a supercell of 69 atoms that repeats every 10.7 Å.", "In the compound the chemical potential of O is at most its element's, and wherever it is lower, the vacancy costs less by as much.", "Only the neutral defect was calculated, though in a crystal with a gap a charged one may cost less.", "An element's sites are numbered in the order in which the structure lists them.", "The values leave out spin–orbit coupling.", "The remaining notes are on the crystal's structure and ground state.", "With spin–orbit coupling a gap in r²SCAN is usually too narrow, so it needn't be nearer the real one than the gap without."], "values": {"formation_energy_with_its_atom_put_in_its_element_eV": 3.78, "the_same_with_no_atom_moved_eV": 4.25, "element_as": "O₂ molecules", "change_of_net_moment_muB": 0.0}, "structure": {"cell": {"a": 13.547, "b": 5.536, "c": 9.178, "beta": 95.73}, "sites": [["Bi", "2a", 0, 0, 0], ["Bi", "4c", 0.0693, 0.6078, 0.7119], ["Bi", "4c", 0.1251, 0.0232, 0.4206], ["Bi", "4c", 0.193, 0.5953, 0.1392], ["O", "2b", 0, 0.8096, 0.5], ["O", "4c", 0.0573, 0.8233, 0.2257], ["O", "4c", 0.107, 0.7295, 0.9499], ["F", "2b", 0, 0.3037, 0.5], ["F", "4c", 0.0578, 0.3321, 0.2169], ["F", "4c", 0.1418, 0.972, 0.6918], ["F", "4c", 0.179, 0.2434, 0.981], ["F", "4c", 0.1894, 0.6587, 0.4643], ["F", "4c", 0.2439, 0.9671, 0.2419]], "relaxed_in": "r²SCAN", "starting_structure": "a measured one from the Crystallography Open Database"}, "ground_state": {"method": "r²SCAN", "program": "dft", "energy_above_hull_meV_per_atom": 0, "magnetic_order": "none"}, "notes_on_the_results": {"notes": ["Of the sites that DFT relaxed, the cheapest is O3.", "Relaxing moves the nearest atoms: 3 Bi by between 0.27 Å inwards and 0.23 Å outwards. The only distance that shortens by 0.4 Å or more, to under 3.6 Å, is Bi–Bi, from 3.58 to 3.15 Å.", "The crystal's gap in r²SCAN is 4.53 eV, and the vacancy leaves 2.0 electrons in it, about 1.8 eV above the valence band.", "A learned potential (PET-OMat) gave DFT its first guesses, and found no other low minimum by pushing the atoms around this vacancy. Also relaxed: O2 from its first guess, 0.46 eV higher (its largest move is Bi's 0.44 Å, its shortest new contact is Bi–O at 2.96 Å and its highest filled level lies about 1.8 eV above the valence band); O1, 0.59 eV higher (its largest move is Bi's 0.29 Å, its shortest new contact is Bi–Bi at 3.31 Å and its highest filled level lies about 1.9 eV above the valence band); O2 from a pushed guess, 1.06 eV higher (its largest move is F's 3.01 Å, its shortest new contact is Bi–F at 2.26 Å and its highest filled level lies about 2.4 eV above the valence band).", "The remaining notes are on the crystal's structure and ground state.", "Without spin–orbit coupling, a wide gap in r²SCAN of an oxide of Bi is typically within about 10% of the measured edge of absorption."]}, "run_times": {"this_property": ["The learned potential PET-OMat, relaxations of a supercell with a vacancy (68 atoms, 3 defect positions): 79 s on 16 vCPUs (AMD EPYC).", "r²SCAN relaxation in a fixed cell, 6 runs (8 k-points): from 30 s (68 atoms, 6 steps) to 69 s (68 atoms, 12 steps) on 16 vCPUs (AMD EPYC), summing to 4.8 min.", "r²SCAN single point, 15 runs: from 16 s (23 atoms, 81 k-points) to 46 s (68 atoms, 8 k-points, spin-polarised) on 16 vCPUs (AMD EPYC), summing to 8.3 min.", "r²SCAN single point (23 atoms, 24 k-points): 18 s on 4 vCPUs (AMD EPYC).", "Together these used 3.9 vCPU-hours.", "Its runs, timed or not, include those on the perfect crystal, but not any shared ones behind its element's energy."]}}